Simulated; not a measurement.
{"material": "amorphous SiO₂/largely crystalline HfO₂ with an oxide layer of 50% Be and 50% Ti", "family": "dipole layers between amorphous silica and largely crystalline hafnia", "design": {"dopant": "Ti", "codopant": "Be", "share": 50}, "added_cations_1e14_per_cm2": {"Be": 3.63, "Ti": 3.63}, "method": "Learned potentials made this structure. NEP89 quenched the two films, and PET-MAD relaxed them, and then, with every mass set to 25 u, melted the middle of the stack at 5000 K, held it at 3200 K for 4.5 ps, cooled it to 1400 K in 9 ps and then to 100 K, and relaxed it. r²SCAN at 500 eV (PAW, Γ point, dipole correction) then relaxed it for up to 12 steps, towards 0.12 eV/Å. Atoms tagged 0 stayed where the potentials put them, and those tagged 2 moved as one body. The undoped stacks' and crystalline oxides' values were calculated beforehand in the DFT code, with the same PAW files. A threshold shift is the vacuum step of a blank, which is the same stack with a layer of HfO₂, less this stack's.", "check_against_measurements": "This method missed its check: for six elements, differences between mean shifts were 0.32 V off, where 0.25 was allowed and predicting no change gives 0.44. That supports a large change's direction, and not its size. The other quantities are unchecked. No measured shift was compared for Be. Measured with Ti alone, in other stacks: about +0.25 V for 1 nm of its oxide (Maeng et al., Applied Physics Letters 96, 082905, 2010).", "limits": "There is no silicon channel, gate metal or fixed charge, and the layer was put at the interface by hand. The potentials have no explicit long-range electrostatics. PET-MAD's energies favour large dipoles more than r²SCAN's do, so it probably exaggerates differences between layers. The slab's free faces can set its gap. The melt's height is fixed by an assumed volume for each oxide, which the added thickness mostly repeats.", "note": "This is one small glass. Its step scatters from glass to glass by 0.6 to 1.2 V, depending on the layer, so only the mean of many is a prediction. A state's shares are as the DFT code divides it among the atoms, and another division would give other shares.", "zero_of_the_shifts": "The blank only adds HfO₂ to HfO₂, which should shift nothing, yet its vacuum step lies 0.26 ± 0.05 V from that of the stack with no layer, for an unknown cause. So the zero of these shifts is unsure by about that much, and those from the blank were mostly more negative than the measured ones.", "threshold_shift_of_all_cells_V": {"mean": 0.081, "standard_error": 0.068, "cells": 128, "mean_from_the_stack_with_no_layer": 0.345}, "r2SCAN": {"vacuum_step_hafnia_less_silica_eV": -0.306, "slab_gap_eV": 2.696, "highest_filled_state_shares": {"O": 0.96, "Si": 0.0, "Hf": 0.04, "Ti": 0.0, "Be": 0.0}, "lowest_empty_state_shares": {"O": 0.2, "Si": 0.02, "Hf": 0.01, "Ti": 0.76, "Be": 0.0}, "threshold_shift_V": -0.923, "largest_force_left_eV_per_angstrom": 0.112, "dopants": {"Be": {"effective_coordination_number": 3.43, "oxygen_bond_angstrom": 1.595, "share_of_its_oxygens_on_Si": 0.42, "share_of_its_oxygens_on_Hf": 0.67}, "Ti": {"effective_coordination_number": 4.38, "oxygen_bond_angstrom": 1.865, "share_of_its_oxygens_on_Si": 0.33, "share_of_its_oxygens_on_Hf": 0.67}}, "Si_O_Si_bridges": 42, "oxygens_on_one_Si": 12, "O_O_bonds": 0}, "structure_from_the_learned_potentials": {"cell_angstrom": [10.5, 10.5, 28.0], "elements": "O Si O O Si Si O O O O O Si O Si O Si O O Si O O O O Si Si O Si O Si O Si O O O Si Si O O Si O O O Si O Si O Si Si Si O O O Si Si O O O Si O O O O O O O Si O O O O O O O O O Hf Hf O O O O O O O O Hf O O O O O O O Hf O O O O O O Hf Hf O O O O Hf O Hf Hf O O O Hf Hf O O O O Hf O O O Hf O Hf O O O Hf Hf Hf O Hf O Hf O Hf Hf Hf Hf O O Hf Ti O O Be O O Be Be O O O O Be O O Ti Ti O Ti O", "tags": "10000011001001100010110110111100101010111001000100110000111000100000101021221112222212211222121221111221111112211112122111212222222222111122111111111111111111111111", "positions_angstrom": [[8.378, 9.462, 9.545], [5.124, 1.172, 6.141], [5.323, 3.706, 8.479], [8.865, 1.651, 5.844], [7.66, 2.62, 6.363], [10.136, 1.412, 6.814], [7.734, 1.294, 12.227], [3.325, 0.865, 10.83], [8.237, 4.099, 6.111], [4.528, 6.225, 8.485], [10.446, 8.748, 12.153], [8.641, 9.618, 7.971], [7.549, 8.554, 5.12], [3.643, 1.246, 12.415], [1.768, 4.593, 12.189], [0.167, 6.698, 8.505], [8.772, 8.165, 7.269], [3.753, 8.69, 8.946], [2.204, 0.479, 9.637], [9.89, 0.076, 7.693], [9.294, 2.398, 10.518], [5.245, 0.993, 12.667], [0.75, 8.021, 7.709], [9.693, 7.564, 11.43], [3.251, 7.058, 13.428], [2.434, 0.303, 8.005], [7.256, 8.691, 10.433], [8.062, 7.757, 11.475], [1.875, 4.908, 10.54], [3.199, 4.306, 9.826], [5.025, 7.752, 8.53], [9.002, 6.321, 5.301], [6.108, 1.78, 10.205], [10.246, 2.674, 7.843], [8.816, 2.49, 12.082], [6.013, 2.256, 8.676], [1.104, 9.062, 14.664], [3.163, 4.462, 7.082], [0.003, 2.739, 9.494], [2.019, 6.536, 10.55], [6.369, 9.793, 11.172], [3.552, 1.296, 5.761], [1.809, 5.321, 6.78], [2.931, 0.366, 13.569], [9.44, 5.14, 6.329], [1.423, 5.681, 8.333], [2.34, 0.419, 6.395], [3.04, 4.266, 13.245], [8.935, 7.883, 5.661], [7.305, 10.165, 7.247], [1.637, 9.559, 10.2], [9.815, 2.226, 13.338], [4.047, 4.688, 8.474], [1.264, 8.144, 6.16], [5.156, 1.198, 7.779], [0.493, 4.634, 6.059], [6.256, 7.786, 9.57], [6.376, 0.862, 11.512], [1.154, 1.671, 9.802], [9.471, 5.82, 7.807], [0.996, 1.225, 5.99], [10.416, 8.448, 5.256], [9.906, 6.208, 12.314], [2.024, 6.709, 5.913], [6.22, 2.295, 5.651], [6.49, 9.203, 6.198], [7.465, 2.416, 7.967], [5.609, 8.139, 7.054], [10.106, 7.218, 9.903], [2.268, 9.375, 5.873], [0.518, 4.188, 10.02], [5.518, 10.246, 5.464], [4.441, 5.045, 22.83], [0.779, 8.679, 19.189], [6.926, 10.294, 21.063], [8.401, 3.295, 22.45], [7.618, 5.83, 16.457], [6.457, 8.932, 14.955], [2.54, 4.143, 14.766], [1.676, 3.291, 21.064], [4.443, 8.543, 22.827], [6.923, 3.296, 21.067], [9.648, 3.303, 20.862], [4.444, 1.544, 22.827], [4.554, 9.312, 16.598], [5.811, 5.045, 21.357], [4.401, 10.296, 20.87], [7.661, 6.63, 14.409], [3.185, 5.748, 17.897], [1.676, 6.791, 21.066], [2.001, 1.539, 22.877], [9.696, 1.546, 22.816], [4.212, 1.159, 15.929], [0.562, 5.042, 21.349], [9.541, 9.902, 17.553], [7.255, 8.546, 22.878], [2.0, 5.039, 22.879], [0.554, 1.549, 19.165], [1.119, 6.953, 16.871], [3.369, 8.193, 18.772], [3.909, 2.274, 17.582], [0.565, 8.54, 21.347], [4.397, 6.797, 20.872], [8.294, 2.036, 18.766], [5.428, 1.594, 19.118], [5.882, 8.423, 19.228], [4.843, 9.99, 18.642], [6.647, 0.042, 17.486], [2.86, 9.79, 15.261], [0.566, 1.541, 21.346], [7.256, 1.544, 22.877], [10.238, 4.754, 14.125], [5.802, 6.807, 16.722], [6.087, 0.284, 15.636], [10.073, 3.361, 18.464], [2.001, 8.542, 22.878], [7.812, 1.353, 15.604], [6.925, 6.794, 21.068], [1.678, 10.292, 21.061], [1.84, 4.935, 16.439], [8.882, 7.194, 16.798], [9.934, 1.965, 16.834], [9.694, 5.047, 22.823], [6.672, 3.336, 18.742], [9.696, 8.543, 22.818], [8.402, 6.793, 22.451], [4.396, 3.3, 20.872], [9.648, 6.795, 20.862], [7.254, 5.044, 22.88], [3.146, 3.29, 22.456], [8.402, 10.293, 22.448], [5.813, 1.544, 21.356], [9.652, 10.295, 20.862], [3.148, 10.29, 22.453], [5.5, 3.394, 17.18], [9.484, 3.006, 15.167], [10.481, 4.291, 16.6], [1.72, 6.922, 18.802], [3.148, 6.79, 22.456], [5.814, 8.545, 21.355], [10.348, 8.521, 16.323], [0.646, 5.074, 19.148], [5.844, 5.122, 19.26], [4.848, 6.754, 18.575], [2.755, 8.196, 10.482], [3.539, 2.851, 12.677], [3.504, 8.06, 12.141], [5.24, 8.074, 15.74], [3.849, 7.926, 14.715], [2.273, 3.27, 17.435], [7.788, 8.188, 14.576], [0.689, 5.647, 13.149], [9.205, 8.792, 14.61], [4.014, 5.592, 13.152], [7.953, 4.262, 15.102], [3.072, 0.59, 18.56], [10.442, 8.957, 13.642], [1.555, 9.968, 16.871], [1.734, 6.626, 13.761], [1.308, 10.443, 18.636], [8.596, 5.295, 13.471], [8.108, 3.96, 12.319], [8.49, 0.822, 17.376], [8.209, 4.446, 17.937]]}, "structure_after_r2SCAN": {"cell_angstrom": [10.5, 10.5, 28.0], "elements": "O Si O O Si Si O O O O O Si O Si O Si O O Si O O O O Si Si O Si O Si O Si O O O Si Si O O Si O O O Si O Si O Si Si Si O O O Si Si O O O Si O O O O O O O Si O O O O O O O O O Hf Hf O O O O O O O O Hf O O O O O O O Hf O O O O O O Hf Hf O O O O Hf O Hf Hf O O O Hf Hf O O O O Hf O O O Hf O Hf O O O Hf Hf Hf O Hf O Hf O Hf Hf Hf Hf O O Hf Ti O O Be O O Be Be O O O O Be O O Ti Ti O Ti O", "tags": "10000011001001100010110110111100101010111001000100110000111000100000101021221112222212211222121221111221111112211112122111212222222222111122111111111111111111111111", "positions_angstrom": [[8.358, 9.486, 9.54], [5.124, 1.172, 6.141], [5.323, 3.706, 8.479], [8.865, 1.651, 5.844], [7.66, 2.62, 6.363], [10.136, 1.412, 6.814], [7.799, 1.177, 12.15], [3.471, 0.882, 10.71], [8.237, 4.099, 6.111], [4.528, 6.225, 8.485], [10.51, 8.792, 11.993], [8.641, 9.618, 7.971], [7.549, 8.554, 5.12], [3.719, 1.318, 12.29], [1.806, 4.579, 12.082], [0.167, 6.698, 8.505], [8.772, 8.165, 7.269], [3.753, 8.69, 8.946], [2.267, 0.555, 9.614], [9.89, 0.076, 7.693], [9.339, 2.246, 10.403], [5.303, 0.988, 12.657], [0.75, 8.021, 7.709], [9.696, 7.601, 11.371], [3.276, 7.061, 13.301], [2.434, 0.303, 8.005], [7.242, 8.69, 10.412], [8.066, 7.805, 11.478], [1.826, 4.94, 10.455], [3.167, 4.325, 9.79], [5.025, 7.752, 8.53], [9.002, 6.321, 5.301], [6.137, 1.802, 10.204], [10.246, 2.674, 7.843], [8.881, 2.378, 11.96], [6.013, 2.256, 8.676], [1.217, 9.064, 14.425], [3.163, 4.462, 7.082], [0.041, 2.747, 9.465], [1.92, 6.57, 10.5], [6.298, 9.779, 11.098], [3.552, 1.296, 5.761], [1.809, 5.321, 6.78], [2.877, 0.497, 13.369], [9.44, 5.14, 6.329], [1.423, 5.681, 8.333], [2.34, 0.419, 6.395], [3.148, 4.29, 13.057], [8.935, 7.883, 5.661], [7.305, 10.165, 7.247], [1.619, 9.682, 10.178], [9.944, 2.121, 13.143], [4.047, 4.688, 8.474], [1.264, 8.144, 6.16], [5.156, 1.198, 7.779], [0.493, 4.634, 6.059], [6.275, 7.756, 9.546], [6.404, 0.833, 11.47], [1.315, 1.829, 9.772], [9.471, 5.82, 7.807], [0.996, 1.225, 5.99], [10.416, 8.448, 5.256], [9.972, 6.235, 12.195], [2.024, 6.709, 5.913], [6.22, 2.295, 5.651], [6.49, 9.203, 6.198], [7.465, 2.416, 7.967], [5.609, 8.139, 7.054], [10.022, 7.265, 9.829], [2.268, 9.375, 5.873], [0.434, 4.231, 9.994], [5.518, 10.246, 5.464], [4.619, 5.138, 22.462], [0.923, 8.754, 18.831], [7.103, 10.387, 20.694], [8.578, 3.388, 22.081], [7.705, 5.886, 16.193], [6.545, 8.992, 14.601], [2.722, 4.084, 14.579], [1.853, 3.384, 20.695], [4.621, 8.636, 22.458], [7.1, 3.389, 20.698], [9.826, 3.396, 20.494], [4.621, 1.637, 22.459], [4.682, 9.417, 16.265], [5.988, 5.138, 20.989], [4.578, 10.39, 20.502], [7.774, 6.656, 14.17], [3.341, 5.854, 17.564], [1.853, 6.884, 20.698], [2.179, 1.632, 22.509], [9.873, 1.64, 22.447], [4.353, 1.249, 15.584], [0.74, 5.135, 20.98], [9.603, 9.933, 17.285], [7.433, 8.639, 22.51], [2.178, 5.132, 22.51], [0.725, 1.629, 18.834], [1.226, 7.007, 16.582], [3.522, 8.307, 18.441], [4.066, 2.375, 17.228], [0.743, 8.634, 20.978], [4.575, 6.89, 20.503], [8.413, 2.074, 18.47], [5.577, 1.689, 18.752], [6.044, 8.518, 18.867], [5.0, 10.085, 18.298], [6.754, 0.124, 17.112], [2.944, 9.862, 15.034], [0.743, 1.634, 20.977], [7.434, 1.637, 22.508], [10.286, 4.673, 13.864], [5.926, 6.924, 16.393], [6.202, 0.367, 15.251], [10.215, 3.424, 18.161], [2.179, 8.636, 22.509], [7.931, 1.444, 15.297], [7.102, 6.887, 20.699], [1.856, 10.385, 20.692], [1.949, 4.994, 16.173], [8.996, 7.214, 16.526], [10.068, 1.968, 16.57], [9.872, 5.14, 22.454], [6.816, 3.414, 18.402], [9.873, 8.636, 22.45], [8.579, 6.886, 22.082], [4.573, 3.393, 20.504], [9.826, 6.888, 20.493], [7.431, 5.137, 22.512], [3.324, 3.383, 22.088], [8.58, 10.386, 22.079], [5.99, 1.637, 20.987], [9.829, 10.388, 20.493], [3.326, 10.384, 22.085], [5.655, 3.508, 16.834], [9.561, 2.975, 14.933], [10.622, 4.291, 16.288], [1.891, 7.007, 18.477], [3.325, 6.884, 22.088], [5.991, 8.638, 20.987], [10.441, 8.556, 16.094], [0.822, 5.146, 18.787], [6.039, 5.236, 18.885], [4.995, 6.853, 18.242], [2.656, 8.249, 10.418], [3.721, 2.937, 12.41], [3.443, 8.101, 12.03], [5.346, 8.161, 15.433], [3.919, 7.942, 14.526], [2.428, 3.363, 17.202], [7.877, 8.228, 14.294], [0.742, 5.615, 13.011], [9.279, 8.865, 14.395], [4.076, 5.643, 12.928], [8.045, 4.286, 14.871], [3.238, 0.692, 18.207], [10.519, 9.047, 13.468], [1.645, 10.071, 16.586], [1.799, 6.541, 13.705], [1.493, 10.53, 18.36], [8.637, 5.24, 13.268], [8.176, 3.85, 12.145], [8.584, 0.86, 17.094], [8.38, 4.479, 17.626]]}, "run_times": ["melt and quench of 2 cells with the learned potential PET-MAD, 64 runs (164 atoms): 2,217 to 6,527 s each on 4 vCPUs (AMD EPYC, Intel Xeon).", "r²SCAN relaxation, 128 runs (164 atoms): 104 to 839 s each on 16 vCPUs (AMD EPYC, Intel Xeon).", "HSE06 single point, 4 runs (164 atoms): 380 to 562 s each on 16 vCPUs (AMD EPYC)."]}